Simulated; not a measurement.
{"formula": "Ca3Ni2V3O12", "space_group": "I-42d", "property": "relaxed structure and formation energy", "method": {"name": "r²SCAN+U (U = 2.4 eV on Ni and 1 eV on V)", "program": "dft", "known_error": "On oxides and halides with a U in our tests, it missed measured formation enthalpies by 0.03 eV per atom and volumes by 1% on average. Its competing phases and elements may have used any of our builds. Put on one zero, their energies agreed within 0.13 meV per atom in nine of ten, but about one magnetic run in fifty ended in another state."}, "notes": ["A learned potential took the relaxation's first steps, and DFT finished it. No distortion of lower symmetry was looked for, except any that an order of spins or orbitals brings, so the crystal may be unstable against one.", "The hull is built from a list of measured and predicted phases of these elements, in the same method. Most of those were relaxed by a learned potential and then loosely by DFT, which in a few left the potential's cell as it was.", "The energies of the metals with a U, and of O₂, F₂ and Cl₂, each have a shift that is fitted to measured formation enthalpies.", "A label such as Ca1 counts that element's sites, in the structure's order.", "The formation energy is relative to fcc Ca, Ni's fitted energy, V's fitted energy and O₂'s fitted energy.", "In our tests on oxides, the gap in r²SCAN with a U missed measured ones by 0.5 eV on average, and was about as often too wide as too narrow.", "r²SCAN+U can choose the wrong magnetic order, or give one to a crystal that really has none.", "With a U, an order of the d orbitals can distort a crystal far more than it really does."], "caution": "Some of these results are doubtful; see the notes after them.", "values": {"formation_energy_eV_per_atom": -2.612, "energy_above_hull_meV_per_atom": 0, "band_gap_eV": 0.68, "gap_is_direct": true, "least_direct_gap_eV": 0.68, "density_g_per_cm3": 4.08, "volume_Å3_per_atom": 11.87, "magnetic_order": "ferrimagnetic", "kind_of_order_is_decided_in_this_method": false, "net_moment_μB_per_formula_unit": 3.0, "dimensions_of_bonding": 3, "is_polar": false, "nearest_neighbours_Å": {"V–O": 1.72, "Ni–O": 2.03, "Ca–O": 2.34}, "neighbours": {"Ca1, Ca2 and Ca3": "8 O at 2.34 to 2.59 Å", "Ni": "6 O at 2.03 to 2.11 Å [NiO₆ octahedron, angles 87 to 94°]", "V1, V2 and V3": "4 O at 1.72 Å [VO₄ tetrahedron, angles 102 to 113°]", "V4": "4 O at 1.79 Å [VO₄ tetrahedron, angles 98 to 116°]", "O1, O2, O3, O4, O5 and O6": "1 V at 1.72 to 1.79 Å, 1 Ni at 2.03 to 2.11 Å (V–O–Ni 126 to 133°) and 2 Ca at 2.34 to 2.59 Å"}, "shortest_distances_of_other_pairs_Å": {"Ca–V": 3.06, "Ca–Ni": 3.36, "Ni–V": 3.41, "Ca–Ca": 3.77, "V–V": 3.79}, "lowest_mixture_of_other_formulas": [{"formula": "Ca2V2O7", "space_group": "P-1", "share_of_atoms": 0.825, "formation_energy_eV_per_atom": -2.925, "structure_is_from": "the Materials Project"}, {"formula": "NiO", "space_group": "Fm-3m", "share_of_atoms": 0.15, "formation_energy_eV_per_atom": -1.234, "structure_is_from": "the Materials Project"}, {"formula": "Ni", "share_of_atoms": 0.025}], "energy_above_that_mixture_meV_per_atom": -14}, "structure": {"cell": {"a": 12.404, "c": 12.338}, "sites": [["Ca", "8c", 0, 0, 0.2481], ["Ca", "8d", 0.1259, 0.25, 0.125], ["Ca", "8d", 0.6267, 0.25, 0.125], ["Ni", "16e", 0.0052, 0.2471, 0.3686], ["V", "4a", 0, 0, 0], ["V", "4b", 0, 0, 0.5], ["V", "8d", 0.3763, 0.25, 0.125], ["V", "8d", 0.8756, 0.25, 0.125], ["O", "16e", 0.0301, 0.6908, 0.0321], ["O", "16e", 0.0368, 0.2017, 0.7225], ["O", "16e", 0.0468, 0.5982, 0.3359], ["O", "16e", 0.0559, 0.0918, 0.4124], ["O", "16e", 0.1519, 0.7092, 0.8277], ["O", "16e", 0.1575, 0.2197, 0.9326]], "relaxed_in": "r²SCAN+U (U = 2.4 eV on Ni and 1 eV on V)", "before_relaxation": {"source": "a calculated one from the Materials Project", "space_group": "Ia-3d", "cell": {"a": 12.548}, "sites": [["Ca", "24c", 0.125, 0, 0.25], ["Ni", "16a", 0, 0, 0], ["V", "24d", 0.375, 0, 0.25], ["O", "96h", 0.0349, 0.0524, 0.6545]]}}, "notes_on_the_results": {"notes": ["The crystal's relaxation began in space group Ia-3d with 80 atoms in the primitive cell, and didn't keep that symmetry.", "Through its 8 O, each Ca shares edges with 4 Ca, 4 Ni and 2 V, and corners with 4 V. Through its 6 O, Ni shares edges with 6 Ca, and corners with 6 V. Through its 4 O, each V shares edges with 2 Ca, and corners with 4 Ca and 4 Ni.", "Another structure of this formula, one from the Materials Project in space group I4_1/acd, lies 2 meV per atom above the crystal, which counts as a tie, and has nearly the same volume.", "The lowest calculated mixture of competing phases rests on the fitted energy of Ni, with which that metal's compounds are usually off by 0.1 eV for each of its atoms, and seldom by over 0.3. Alloys and other metal-rich compounds of Ni are left out in r²SCAN+U, and one of them might lower the mixture.", "The magnetic order is undecided, since the states that were compared may fill their orbitals differently.", "Against the structure on which the magnetic orders were first compared, the lowest one's relaxation shifts atoms by up to 0.11 Å.", "Occupations of the d shells' natural orbitals, out of 1 for each spin, with U = 2.4 eV on Ni and 1 eV on V: Ni, majority 1.00 × 3, 0.99 × 2 and minority 0.99 × 3, 0.17, 0.13; V4, majority 0.95, 0.31 × 2, 0.27, 0.25 and minority 0.29 × 2, 0.24, 0.22, 0.15; V3, majority 0.36 × 2, 0.34, 0.30, 0.29 and minority 0.35, 0.34 × 2, 0.30, 0.27; V1, majority 0.36 × 2, 0.34, 0.31, 0.30 and minority 0.34 × 3, 0.30, 0.27. Other sites are left out.", "The electrons with a U may settle in several states, and this is the lowest that a search found in this cell. The orbitals with a U have less symmetry than the starting structure, and the atoms were free to follow.", "The band gap is direct, at Γ. Both edges of the gap belong to the minority spin."]}, "run_times": {"relaxation_and_ground_state": ["The learned potential PET-OMat, first guess at the structure, which DFT may not use (80 atoms): 11 s on 4 vCPUs (AMD EPYC).", "r²SCAN+U single point, 19 runs (80 atoms): from 26 s (3×3×3 k-mesh, light settings) to 58 min (3×3×3 k-mesh, spin-polarised, light settings) on 4 vCPUs, summing to 2.4 h.", "r²SCAN+U single point, 25 runs (spin-polarised, light settings): from 26 s (80 atoms, 3×3×3 k-mesh) to 7.5 min (160 atoms, 16 k-points) on 16 vCPUs, summing to 47 min.", "r²SCAN+U single point, 5 runs (80 atoms, spin-polarised): from 4 s to 13 s (both of those: 3×3×3 k-mesh, light settings) on one H100 GPU, summing to 34 s.", "r²SCAN+U single point (80 atoms, 3×3×3 k-mesh, spin-polarised, light settings): 18 min on 32 vCPUs (Intel Xeon).", "r²SCAN+U search for the lowest filling of the orbitals, 2 runs (80 atoms, spin-polarised, light settings): 60 s (4 k-points) and 2.0 min (2×2×2 k-mesh) on one H100 GPU.", "r²SCAN+U search for the lowest filling of the orbitals (80 atoms, 2×2×2 k-mesh, spin-polarised, light settings): 14 min on 16 vCPUs (Intel Xeon).", "r²SCAN+U search for the lowest filling of the orbitals (80 atoms, 4 k-points, spin-polarised, light settings): 2.6 min on 4 vCPUs (Intel Xeon 6975P-C).", "r²SCAN+U relaxation, 9 runs (80 atoms, spin-polarised): from 91 s (4×4×4 k-mesh, 4 steps) to 26 min (4×4×4 k-mesh, 14 steps) on 16 vCPUs (AMD EPYC), summing to 96 min.", "r²SCAN+U single point (80 atoms, 3×3×3 k-mesh, spin-polarised, light settings): 3.7 min on 4 vCPUs (Intel Xeon 6975P-C).", "r²SCAN+U single point, 24 runs (80 atoms, spin-polarised): from 2.6 min to 18 min (both of those: 3×3×3 k-mesh, light settings) on 16 vCPUs, summing to 2.2 h.", "r²SCAN+U single point, 10 runs (80 atoms, 3×3×3 k-mesh, spin-polarised, light settings): 2.4 to 34 min each on 32 vCPUs, summing to 2.4 h.", "r²SCAN+U single point, 7 runs (80 atoms, 3×3×3 k-mesh, spin-polarised, light settings): 11 s to 4.1 min each on one H100 GPU, summing to 13 min.", "r²SCAN+U single point, with its SCF unconverged, 9 runs (80 atoms, 3×3×3 k-mesh, spin-polarised, light settings): 8.8 to 23 min each on 16 vCPUs (AMD EPYC), summing to 2.1 h.", "r²SCAN+U relaxation (80 atoms, 4×4×4 k-mesh, spin-polarised, 5 steps): 22 min on 16 vCPUs (AMD EPYC).", "r²SCAN+U single point, 52 runs: from 23 s (80 atoms, 3×3×3 k-mesh, spin-polarised) to 6.2 min (160 atoms, 16 k-points, spin-polarised, light settings) on 16 vCPUs, summing to 1.9 h.", "r²SCAN+U relaxation (80 atoms, 4×4×4 k-mesh, spin-polarised, 5 steps): 1.9 min on 16 vCPUs (Intel Xeon).", "r²SCAN+U single point with band energies, 2 runs (80 atoms, 45 k-points, spin-polarised): 2.0 min (bands at 3 k-points) and 3.8 min (bands at 38 k-points) on 16 vCPUs (AMD EPYC).", "Together these used 244 vCPU-hours and 17 min of an H100."]}}